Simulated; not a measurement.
{"formula": "BaZn(CO3)2", "space_group": "R-3", "property": "surface energy and band edges", "of": {"face": "(0 0 0 1)", "termination": "half a plane of Ba, with CO3 at 1.60 Å beneath it as cut"}, "method": {"name": "r²SCAN on a slab", "program": "dft"}, "notes": ["The cut leaves half of one plane on each side, and a face that ends in a whole plane can have very different values.", "The cut breaks 27.6 Ba–O (2.75 to 3.21 Å) bonds per nm², for the two new faces together.", "The slab is bare and stoichiometric. A learned potential (PET-OMat) chose its cut and starting positions, from which r²SCAN relaxed it, with its middle held.", "The remaining notes are on the crystal's structure and ground state.", "The gap in r²SCAN is typically 20 to 30% too narrow, by our tests."], "caution": "Some of these results are doubtful; see the notes after them.", "values": {"surface_energy_J_per_m2": null, "ionisation_energy_eV": null, "electron_affinity_eV": null}, "structure": {"cell": {"a": 5.015, "c": 17.078}, "sites": [["Ba", "3a", 0, 0, 0], ["Zn", "3b", 0, 0, 0.5], ["C", "6c", 0, 0, 0.2378], ["O", "18f", 0.0442, 0.4673, 0.9069]], "relaxed_in": "r²SCAN", "starting_structure": "a calculated one, made by putting other elements into a structure from the Materials Project or the Crystallography Open Database and relaxing it with the learned potential PET-OMat", "slab": {"atoms": 60, "thickness_A": 17.1, "surface_cell": {"a": 5.01, "b": 8.69, "gamma": 90.0}}}, "ground_state": {"method": "r²SCAN", "program": "dft", "energy_above_hull_meV_per_atom": 25, "magnetic_order": "none"}, "notes_on_the_results": {"notes": ["More than 3.5 Å below the face, neighbouring atoms move 0.9 Å against each other as the slab relaxes, so it may no longer be a piece of this crystal. So its figures are unreliable, and none is given as a value."], "on_the_method": {"known_error": "None applies, since it gives no value."}}, "run_times": {"this_property": ["The learned potential PET-OMat, first guess at the structure, which DFT may not use (10 atoms): 7 s on 4 vCPUs (Intel Xeon).", "The learned potential PET-OMat, screening and relaxations of candidate slabs, 3 runs (at most 128 atoms): from 4.2 min (1 face) to 19 min (13 faces) on 16 vCPUs (AMD EPYC), summing to 28 min.", "r²SCAN relaxation in a fixed cell, 2 runs (cell with vacuum): 23 s (40 atoms, 8 k-points, 7 steps) and 36 s (30 atoms, 12 k-points, 9 steps) on 16 vCPUs (AMD EPYC).", "r²SCAN single point, 4 runs: from 5 s (10 atoms, 96 k-points) to 37 s (30 atoms, 16 k-points, cell with vacuum) on 4 vCPUs, summing to 79 s.", "r²SCAN relaxation in a fixed cell, 5 runs (cell with vacuum): from 28 s (50 atoms, 12 k-points, 7 steps) to 45 s (60 atoms, 8 k-points, 11 steps) on 16 vCPUs (AMD EPYC), summing to 3.2 min.", "r²SCAN single point, 6 runs (cell with vacuum): from 12 s (60 atoms, 6 k-points) to 36 s (80 atoms, 12 k-points) on 16 vCPUs (AMD EPYC), summing to 2.1 min.", "r²SCAN single point, 3 runs: from 21 s (20 atoms, 60 k-points) to 28 s (40 atoms, 6 k-points, cell with vacuum) on 4 vCPUs (AMD EPYC), summing to 74 s.", "r²SCAN single point with band energies, 3 runs (bands at 29 k-points, cell with vacuum): from 38 s (50 atoms, 16 k-points) to 86 s (80 atoms, 12 k-points) on 16 vCPUs (AMD EPYC), summing to 3.0 min.", "r²SCAN single point with band energies, 2 runs (10 atoms, bands at 1 k-point): 6 s (50 k-points) and 7 s (4×4×4 k-mesh) on 4 vCPUs (AMD EPYC).", "HSE06 single point with band energies (10 atoms, 50 k-points, bands at 3 k-points): 10 s on 16 vCPUs (AMD EPYC).", "HSE06 single point, 3 runs (6 k-points, cell with vacuum): from 30 s (30 atoms) to 64 s (60 atoms) on 16 vCPUs, summing to 2.5 min.", "Together these used 11 vCPU-hours.", "These runs were for 4 cuts of its faces together."]}}